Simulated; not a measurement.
{"formula": "YS", "space_group": "Fm-3m", "property": "relaxed structure and ground state", "method": {"name": "PBEsol", "program": "dft", "in_general": "The crystal is relaxed with density functional theory in a plane-wave PAW code, using PBEsol, a GGA functional, with spin. DFT starts from a learned potential's guess (PET-MAD or PET-OMat) where that lies near the starting structure, and from the starting structure too where the guess goes far. A few collinear magnetic orders are tried wherever a moment survives, and the relaxation keeps the starting symmetry unless such an order lowers it. All this is at 0 K, for perfectly ordered crystals, without zero-point energy, spin–orbit coupling, a Hubbard U or long-range dispersion forces."}, "values": {"volume_Å3_per_atom": 20.34, "density_g_per_cm3": 4.94, "formation_energy_eV_per_atom": -2.148, "band_gap_eV": 0.0, "magnetic_order": "none"}, "structure": {"cell": {"a": 5.459}, "sites": [["Y", "4a", 0, 0, 0], ["S", "4b", 0.5, 0.5, 0.5]], "relaxed_in": "PBEsol", "starting_structure": "a measured one from the Crystallography Open Database", "before_relaxation": {"space_group": "Fm-3m", "cell": {"a": 5.487}, "sites": [["Y", "4a", 0, 0, 0], ["S", "4b", 0.5, 0.5, 0.5]]}}, "measured": ["Measured at an unlisted temperature: a = 5.487 Å (High Temperature Science 2, 398, 1970; COD 1539528). The relaxed volume is 1.5% smaller."], "notes_on_the_results": {"notes": ["Relaxed YS: space group Fm-3m, 2 atoms in the primitive cell, 20.34 Å³ per atom, 4.94 g/cm³", "Neighbours: Y has 6 S at 2.73 Å [YS₆ octahedron]. S has 6 Y at 2.73 Å. The shortest Y–Y distance is 3.86 Å.", "Formation energy: −2.148 eV per atom, from hcp Y (space group P6_3/mmc) and orthorhombic S₈ (space group Fddd).", "Magnetism: no moments. No lower state came from starting with parallel spins.", "Band gap (PBEsol): none, so it is a metal. The density of states at the Fermi level, averaged over about 0.1 eV, is 0.45 per eV per atom."]}, "run_times": {"this_calculation": ["PBEsol single point, 4 runs (2 atoms): from 2 s (6×6×6 k-mesh, spin-polarised) to 3 s (11×11×11 k-mesh, spin-polarised, light settings) on 4 vCPUs, summing to 9 s.", "PBEsol relaxation, 2 runs (2 atoms): 6 s (13×13×13 k-mesh, 5 steps) and 8 s (17×17×17 k-mesh, 4 steps) on 4 vCPUs (Intel Xeon).", "PBEsol single point with band energies (2 atoms, 10×10×10 k-mesh, bands at 177 k-points): 2 s on 4 vCPUs (AMD EPYC).", "Together these used 1.7 vCPU-minutes."]}}